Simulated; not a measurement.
{"formula": "TaP3", "space_group": "Imm2", "property": "relaxed structure and formation energy", "method": {"name": "r²SCAN", "program": "dft", "known_error": "On compounds other than oxides and halides in our tests, it missed measured formation enthalpies by 0.06 eV per atom and volumes by 1.6% on average. Its competing phases and elements may have used any of our builds. Put on one zero, their energies agreed within 0.13 meV per atom in nine of ten, but about one magnetic run in fifty ended in another state."}, "notes": ["A learned potential took the relaxation's first steps, and DFT finished it. No distortion of lower symmetry was looked for, except any that an order of spins or orbitals brings, so the crystal may be unstable against one.", "The values with spin–orbit coupling rest on a further run, with no atom moved. All the others leave it out.", "The hull is built from a list of measured and predicted phases of these elements, in the same method. Most of those were relaxed by a learned potential and then loosely by DFT, which in a few left the potential's cell as it was.", "In our tests the cohesive energies of 22 transition metals missed by 0.4 eV per atom on average, and a compound carries its elements' errors in proportion.", "The states at the Fermi level are averaged over about 0.1 eV.", "A label such as P1 counts that element's sites, in the structure's order.", "The formation energy is relative to bcc Ta and black P (measured enthalpies usually start from red P or else from white P, which lies higher).", "Our list of phases has no other structure of this formula, so none was compared."], "values": {"formation_energy_eV_per_atom": -0.511, "energy_above_hull_meV_per_atom": 55, "cohesive_energy_eV_per_atom": 5.04, "band_gap_eV": 0.0, "states_at_fermi_level_per_eV_per_atom": 0.09, "unenhanced_sommerfeld_coefficient_mJ_per_K2_per_mol_of_atoms": 0.21, "density_g_per_cm3": 7.11, "volume_Å3_per_atom": 15.99, "magnetic_order": "none", "formation_energy_with_spin_orbit_eV_per_atom": -0.506, "band_gap_with_spin_orbit_eV": 0.0, "states_at_fermi_level_with_spin_orbit_per_eV_per_atom": 0.08, "dimensions_of_bonding": 3, "is_polar": true, "nearest_neighbours_Å": {"P–P": 2.15, "Ta–P": 2.53}, "neighbours": {"Ta": "8 P (2 at 2.53, 4 at 2.62 and 2 at 2.66 Å) [2 more P at 3.45 Å]", "P1": "2 P at 2.15 Å (84° apart) and 2 Ta at 2.53 Å", "P2": "1 P at 2.15 Å and 3 Ta (2 at 2.62 and 1 at 2.66 Å)"}, "shortest_distances_of_other_pairs_Å": {"Ta–Ta": 3.35}, "lowest_mixture_of_other_formulas": [{"formula": "TaP2", "space_group": "C2/m", "share_of_atoms": 0.75, "formation_energy_eV_per_atom": -0.754, "structure_is_by_analogy": true}, {"formula": "P", "share_of_atoms": 0.25}], "energy_above_that_mixture_meV_per_atom": 55}, "structure": {"cell": {"a": 3.352, "b": 7.774, "c": 4.908}, "sites": [["Ta", "2a", 0, 0, 0], ["P", "2b", 0, 0.5, 0.1139], ["P", "4d", 0, 0.315, 0.789]], "relaxed_in": "r²SCAN", "before_relaxation": {"source": "a calculated one from the Alexandria database", "space_group": "Imm2", "cell": {"a": 3.33, "b": 7.771, "c": 4.945}, "sites": [["Ta", "2a", 0, 0, 0], ["P", "2b", 0, 0.5, 0.1141], ["P", "4d", 0, 0.3132, 0.7904]]}}, "notes_on_the_results": {"notes": ["Through its 8 P, Ta shares faces with 2 Ta, and corners with 8 Ta.", "The relaxed crystal is itself among the listed phases, one from Alexandria.", "No moments survive from a start with parallel spins.", "It has no gap, as the valence and conduction bands overlap, by at least 0.27 eV.", "With spin–orbit coupling it has no gap, as the valence and conduction bands overlap by at least 0.20 eV. Without it there is none, as they overlap by at least 0.27 eV. The two overlaps come from different k-points, so a change in them needn't all be the coupling's."]}, "run_times": {"relaxation_and_ground_state": ["The learned potential PET-MAD, first guess at the structure, which DFT may not use (4 atoms): 13 s on 4 vCPUs (Intel Xeon).", "r²SCAN single point, 3 runs (4 atoms): from 7 s (576 k-points, light settings) to 13 s (576 k-points, spin-polarised, light settings) on 4 vCPUs (AMD EPYC), summing to 28 s.", "r²SCAN relaxation (4 atoms, 576 k-points, 7 steps): 22 s on 4 vCPUs (AMD EPYC).", "r²SCAN relaxation (4 atoms, 3,600 k-points, 7 steps): 20 s on 16 vCPUs (AMD EPYC).", "r²SCAN single point with band energies, 3 runs (4 atoms, 675 k-points): from 8 s (bands at 26 k-points) to 20 s (bands at 514 k-points) on 4 vCPUs (AMD EPYC), summing to 38 s.", "r²SCAN single point with band energies (4 atoms, 675 k-points, bands at 1,739 k-points): 17 s on 16 vCPUs (Intel Xeon).", "r²SCAN single point with density of states (4 atoms, 2,880 k-points): 10 s on 16 vCPUs (AMD EPYC).", "r²SCAN+SOC single point with density of states (4 atoms, 2,880 k-points): 24 s on 16 vCPUs (AMD EPYC).", "r²SCAN+SOC single point with band energies (4 atoms, 2,880 k-points, bands at 13 k-points): 18 s on 16 vCPUs (AMD EPYC).", "Together these used 30 vCPU-minutes."]}}